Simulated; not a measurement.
{"formula": "VO(SeO3)", "space_group": "P2_1/c", "property": "lattice thermal conductivity", "of": {"temperature_K": 600}, "method": {"name": "the phonons' Boltzmann equation with three-phonon, four-phonon and isotope scattering but none by spins, and wave-like tunnelling between branches, on forces from r²SCAN+U", "program": "The DFT code, phono3py 4.13 and FourPhonon 1.3, with our own scripts for the force constants", "known_error": "In our test of r²SCAN near 300 K on 7 crystals with such strongly damped phonons, it was typically a factor of 1.4 from the measured value, and mostly too low. None of those was a metal or a magnet, or held hydrogen."}, "notes": ["The crystal is taken as perfectly ordered, and any mixing of its elements on one kind of site, as in a solid solution, would usually lower the conductivity, and greatly if their masses differ widely.", "The conductivity is a mean over directions, for the perfect lattice as it is at 0 K, whether or not that survives to this temperature.", "The force constants were fitted to the forces in 70 randomly displaced supercells, with Born charges found by perturbation theory with PBEsol+U, on the crystal as relaxed in that, with a U of 2.4 eV on V.", "The forces are those of the ferromagnetic state that was calculated, at 0 K. Heat that the spins carry is left out, and so is their scattering of phonons. That scattering would lower the lattice's part, above all where the spins are disordered. In our test at 300 K, MnF₂, MnO and MnTe, and NiO and Fe₂O₃ with a U, came out at 0.7 to 1.4 times their measured conductivities, but Cr₂O₃ at 3.4 times.", "The strongest bonds set the cubic forces' share, which says little of a loosely held atom.", "The carriers' medians are weighted by the heat that each mode carries, and that of the free path needn't be the product of the other two. These medians follow whichever modes still carry the heat, so more scattering can raise them.", "The carriers' speed along a direction is only its part that way, and the figures that name no direction are of the mean.", "Branches are counted from the lowest at each wavevector.", "The phonons' mesh has 275 wavevectors, and a listed mode's share of the heat is that of all its equivalent wavevectors together. The modes nearest Γ also stand for the longer waves that the mesh misses, so their shares, and those of the lowest frequencies, depend on the mesh. The four-phonon rates are sampled at random, so the lifetime and share of a mode that is scattered mostly that way can be far off.", "Tunnelling between branches is in the conductivity, and is left out of the shares of the heat and of the medians.", "An element's sites are numbered in the order in which the structure lists them.", "The heat capacity and the diffusivity too are the vibrations' alone.", "Wavevectors q are in the reciprocal axes of the conventional cell.", "The remaining notes are on the crystal's structure and ground state.", "r²SCAN+U can choose the wrong magnetic order, or give one to a crystal that really has none.", "A U can give moments to a compound with one d electron that really has none, as it does the metal SrVO₃, and VO₂, whose ions really pair."], "caution": "Some of these results are doubtful; see the notes after them.", "structure": {"cell": {"a": 3.958, "b": 9.815, "c": 8.063, "beta": 98.71}, "sites": [["V", "4e", 0.0284, 0.0039, 0.3051], ["Se", "4e", 0.1896, 0.7095, 0.5309], ["O", "4e", 0.0169, 0.1293, 0.5035], ["O", "4e", 0.1113, 0.1154, 0.8944], ["O", "4e", 0.1253, 0.6646, 0.3258], ["O", "4e", 0.4355, 0.5063, 0.805]], "relaxed_in": "r²SCAN+U (U = 1 eV on V)", "starting_structure": "a calculated one from the Materials Project"}, "values": {"conductivity_W_per_m_K": 2.1, "conductivity_by_axis_W_per_m_K": {"a": 1.5, "b": 2.3, "c": 2.7}, "principal_conductivities_W_per_m_K": [1.3, 2.3, 2.8], "isotopically_pure_conductivity_W_per_m_K": 2.1, "conductivity_in_100_nm_grains_W_per_m_K": 1.9, "conductivity_by_axis_within_one_100_nm_grain_W_per_m_K": {"a": 1.4, "b": 2.0, "c": 2.3}, "frequency_below_which_heat_is_carried_in_100_nm_grains_cm-1": {"50%": 83, "90%": 911}, "percent_of_heat_by_the_lowest_three_branches_in_100_nm_grains": 41, "lattice_thermal_diffusivity_mm2_per_s": 0.72, "isochoric_heat_capacity_MJ_per_m3_K": 2.92, "heat_carriers": {"median_free_path_nm": 5.5, "median_speed_km_per_s": 3.2, "median_lifetime_ps": 2.0, "percent_of_heat_capacity_that_carries_half_the_heat": 1.0}, "heat_carriers_along_the_best_direction": {"median_speed_km_per_s": 3.0, "median_lifetime_ps": 3.1, "percent_of_heat_capacity_that_carries_half_the_heat": 0.26}, "heat_carriers_along_the_worst_direction": {"median_speed_km_per_s": 1.9, "median_lifetime_ps": 0.48, "percent_of_heat_capacity_that_carries_half_the_heat": 2.0}, "frequency_below_which_heat_is_carried_cm-1": {"50%": 75, "90%": 767}, "percent_of_heat_by_frequency_cm-1": {"0 to 100": 62, "100 to 200": 15, "200 to 300": 4, "300 to 400": 3, "400 to 500": 0, "500 to 600": 2, "600 to 700": 3, "700 to 800": 1, "800 to 900": 0, "900 to 1000": 9}, "percent_of_heat_by_branch": {"1": 9, "2": 22, "3": 17, "4": 12, "5": 2, "6": 3, "7 to 72": 36}, "modes_that_carry_the_most_heat": [{"branch": 3, "at": "q = (0, 0, 1/5)", "equivalent_wavevectors": 2, "frequency_cm-1": 52, "speed_km_per_s": 6.2, "lifetime_ps": 8.6, "percent_of_heat": 4.3}, {"branch": 2, "at": "q = (0, 1/5, 0)", "equivalent_wavevectors": 2, "frequency_cm-1": 33, "speed_km_per_s": 4.8, "lifetime_ps": 18, "percent_of_heat": 4.2}, {"branch": 4, "at": "q = (0, 1/5, 1/5)", "equivalent_wavevectors": 4, "frequency_cm-1": 76, "speed_km_per_s": 6.3, "lifetime_ps": 4.1, "percent_of_heat": 3.4}, {"branch": 2, "at": "q = (1/11, 1/5, 0)", "equivalent_wavevectors": 4, "frequency_cm-1": 36, "speed_km_per_s": 4.4, "lifetime_ps": 8.8, "percent_of_heat": 3.3}, {"branch": 4, "at": "q = (1/11, 1/5, −1/5)", "equivalent_wavevectors": 4, "frequency_cm-1": 81, "speed_km_per_s": 6.2, "lifetime_ps": 3.5, "percent_of_heat": 2.7}, {"branch": 2, "at": "q = (0, 0, 1/5)", "equivalent_wavevectors": 2, "frequency_cm-1": 39, "speed_km_per_s": 4.5, "lifetime_ps": 9.3, "percent_of_heat": 2.5}, {"branch": 3, "at": "q = (1/11, 0, −1/5)", "equivalent_wavevectors": 2, "frequency_cm-1": 60, "speed_km_per_s": 6.0, "lifetime_ps": 5.5, "percent_of_heat": 2.4}, {"branch": 2, "at": "q = (0, 1/5, 1/5)", "equivalent_wavevectors": 4, "frequency_cm-1": 34, "speed_km_per_s": 3.2, "lifetime_ps": 11, "percent_of_heat": 2.2}], "heat_capacity_weighted_anharmonic_linewidth_percent_of_frequency": 5.1, "cubic_forces_at_classical_thermal_displacements_percent_of_harmonic": 21, "four_phonon_percent_of_heat_carrying_phonons_scattering": 23, "tunnelling_percent_of_conductivity": 28}, "ground_state": {"method": "r²SCAN+U", "program": "dft", "energy_above_hull_meV_per_atom": 8, "magnetic_order": "ferromagnetic", "kind_of_order_is_decided_in_this_method": false}, "notes_on_the_results": {"notes": ["The direction of the lowest principal value lies 12° from the normal to b and c.", "The conductivity would be 30% higher without four-phonon scattering, and 1% lower in the relaxation-time approximation.", "Our own correction for the longest sound waves, which phono3py's mesh samples poorly, gives 10% of the conductivity.", "The grains' walls are taken to scatter every phonon. The conductivity in grains includes 0.59 W/(m K) of tunnelling, which was calculated again with the walls' scattering added to the modes' widths. The values by axis within one grain include tunnelling.", "Tunnelling isn't calculated again for the mean values without four-phonon scattering and with one isotope of each element, but is held at 0.59 W/(m K).", "By the fitted force constants, the lowest optical mode at Γ is 56 cm⁻¹, moving the atoms mostly along a, with 48% of its kinetic energy on O (16% on O3 and 12% on O4), 38% on V and 14% on Se; and the lowest mode of the waves that double the cell, at q = (0, 1/2, 0), is 30 cm⁻¹, moving the atoms mostly along a, with 37% of its kinetic energy on O (11% on O3), 35% on Se and 28% on V. Under 40 cm⁻¹ the fit can be off by tens of cm⁻¹, and can hide a weak instability. A mode can be low because its atoms are heavy, so these shares needn't show which atom is held most loosely.", "At 600 K its phonons are strongly damped. Heat then also shifts their frequencies, which is left out, and can change the value by a third or more.", "A separate calculation of its harmonic spectrum, by frozen waves, found no imaginary mode at its own wavevectors.", "The remaining notes are on the crystal's structure and ground state.", "The magnetic order is undecided, since the lowest states are too close to rank with confidence.", "The gap depends on the order: in r²SCAN+U and on the same k-points, another state, with opposed spins and no net moment, has a gap that is 0.18 eV wider."]}, "run_times": {"this_property": ["Drawing of randomly displaced supercells: 2 s on 4 vCPUs (AMD EPYC).", "r²SCAN+U single point, 74 runs (spin-polarised): from 28 s (72 atoms, 2×2×2 k-mesh) to 3.3 min (120 atoms, 18 k-points) on 16 vCPUs (AMD EPYC), summing to 85 min.", "PBEsol+U single point, 4 runs (24 atoms, spin-polarised): from 12 s (20 k-points, light settings) to 23 s (36 k-points) on 4 vCPUs (AMD EPYC), summing to 71 s.", "PBEsol+U single point (24 atoms, 144 k-points, spin-polarised): 19 s on 16 vCPUs (AMD EPYC).", "PBEsol+U search for the lowest filling of the orbitals, 2 runs (24 atoms, 8 k-points, spin-polarised, light settings): 11 to 35 s each on 4 vCPUs (AMD EPYC).", "PBEsol+U relaxation (24 atoms, 36 k-points, spin-polarised, 8 steps): 19 s on 16 vCPUs (AMD EPYC).", "PBEsol+U single point with band energies, 3 runs (24 atoms, 144 k-points, spin-polarised): from 20 s (bands at 30 k-points) to 43 s (bands at 100 k-points) on 16 vCPUs (AMD EPYC), summing to 86 s.", "PBEsol+U DFPT permittivity and Born charges with their ground state (24 atoms, 63 k-points, further k-points of its own for the field's response, spin-polarised): 75 s on 16 vCPUs (AMD EPYC).", "phono3py and FourPhonon, phonon Boltzmann transport with three-phonon scattering and randomly sampled four-phonon processes, after a fit of force constants to given forces (24 atoms, 275 three-phonon q-points): 9.4 min on 16 vCPUs (AMD EPYC).", "Together these used 26 vCPU-hours."]}}